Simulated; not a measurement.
{"property": "binding of a point defect to a dislocation", "host": "AlAs", "host_structure": "zinc-blende", "dislocation": "30° Shockley partial", "burgers_vector": "1/6⟨112⟩, 2.32 Å long", "line": "⟨110⟩", "glide_plane": "{111}", "core": "Al core", "form": "glide set, with its core atoms paired along the line", "defect": "interstitial Cu", "series": ["Interstitials at the 30° Shockley partial (Al core) in AlAs, by defect", "Interstitial Cu at the dislocations of AlAs, by dislocation"], "definition": "The defect's energy in the perfect crystal less that at its best place found at the core, each over the same cell without it, so that a positive value means attraction. The defect is defined by the atoms added and removed, and may take any shape. The main value has the Fermi level at the middle of each method's own gap, and on each side the charge that HSE06 makes stable there, among those found. The cores' own bands keep their filling.", "cell": "A periodic cell of 576 atoms, 16.1 Å long along the line, has two straight dislocations of opposite sign, joined by a ribbon of intrinsic stacking fault. Each lies 19 Å from the nearest other, and the cell was strained to cancel its mean stress, except along the line. The two cores are chemically unlike, and can carry opposite charges, which shifts each one's electrostatic potential. One dislocation takes the defect.", "method": "Plane-wave PAW DFT in our DFT code, at 0 K, with no vibrations or spin–orbit coupling. Every run has a cutoff of 330 eV (the middle of its fade, and below the program's default for many elements), with our DFT code's larger frozen core for As, and Gaussian smearing of 0.01 eV. r²SCAN relaxed the structures, at its own lattice. The values in HSE06 and a dielectric-dependent r²SCAN hybrid (12.1% exact exchange, which is 1/ε∞ in r²SCAN) are single points on those. Each supercell's energy follows our DFT code's search for lower electronic states, magnetic ones included. The reference is a perfect supercell of 576 atoms with the same length along the line. Forces are under 0.02 eV/Å, at the k-point (¼, ¼, ¼). Charged cells have Kumagai and Oba's correction, with r²SCAN's static permittivity (a mean of 10.3), and the two cells are aligned by the potential at the atoms farthest from the cores. A charge counts only where our own test finds its carriers bound to the defect, and not spread through the cell or along a core. A carrier that only a hybrid's own relaxation would trap is missed.", "search": "At the core the learned potential PET-MAD made 96 relaxations, from unlike hollows and other places and from random leaps. At each charge of the main search another learned potential relaxed 76 starts. In 192 more in all, the interstitial had changed places with a near atom. DFT relaxed 23 structures: the lowest of those, and at other charges its own lowest and some with a bond opened. The perfect crystal was searched likewise, with 15 in DFT.", "known_errors": "This kind of calculation missed its small check against measurements. In Si, r²SCAN binds neutral O 44% and neutral B 90% more strongly than measured, and neutral Au 53% more weakly, though measurements average over sites. A weaker check of sites, mostly against images of nitride alloys, passed with 9 of 10: in eight cases in GaN, AlN and diamond (four from one experiment) r²SCAN puts the solute on the observed side of the core, as its size alone would, and in GaN it picks the dislocation that gathers more Al, but not the one that gathers more Mg. Binding energies in other hosts, and the charge levels, are unchecked. In 15 repeats, a cell with 1.8 times the atoms changed r²SCAN's binding by 0.025 eV (3%) on average, and by up to 0.08 eV (20%) for a charged dopant in GaAs. In 5, a longer line changed it by 0.016 eV (1%) on average. In 29 random cases, two searches from different seeds, one twice as wide and neither with exchanges of atoms, gave main values within 0.05 eV in 25. For a vacancy and an interstitial in SiC they differed by 0.6 and 0.7 eV (19 and 66%). In 6 cases the energy at some charge differed by over 0.1 eV, so the other charges and the levels are less sure. On 67 bindings in 14 semiconductors, r²SCAN in VASP differed by 0.024 eV (2%) on average, and at most by 0.18 eV (43%), for Cu in InP. That leaves out five in which VASP ended in another spin state, and those in which it gave no value. In 58 tests of r²SCAN, PBEsol and RPBE on small cells, these settings gave forces within 0.5% of those at 600 eV with the default cores.", "doubts": ["A charged defect's binding here includes the electrostatic potential of a charged line, which depends on the distance to the other core, and in a real crystal on its screening."], "charge": {"at_the_core": 1, "in_the_perfect_crystal": 1}, "binding_energy_eV": {"r²SCAN": 0.5, "HSE06": 0.44, "dielectric-dependent r²SCAN hybrid": 0.5}, "agreement": "All find attraction. They span 0.06 eV, or 12% of their mean size.", "second_code": {"about": "r²SCAN single points on the same structures and k-points, in VASP at 520 eV with its own PAW files and from the same starting moments, with the charge +1 on both sides.", "binding_eV": {"VASP": 0.52, "our DFT code": 0.5}}, "by_charge": {"+3": {"r²SCAN at the core": "3 As + 3 Al at 2.50–2.91 Å, 0.0 μB, but not stable while the clean core is neutral, so the core itself may hold these carriers", "r²SCAN in the perfect crystal": "leaves holes in a band"}, "+2": {"r²SCAN at the core": "3 As + 3 Al at 2.37–2.67 Å, 1.0 μB, but not stable while the clean core is neutral, so the core itself may hold these carriers", "r²SCAN in the perfect crystal": "not calculated"}, "+1": {"r²SCAN at the core": "3 As + 3 Al at 2.37–2.68 Å, 0.0 μB", "r²SCAN in the perfect crystal": "4 As + 6 Al at 2.49–2.89 Å, 0.0 μB", "binding_eV": {"r²SCAN": 0.5, "HSE06": 0.44}}, "0": {"r²SCAN at the core": "changes the other dislocation's bonds, probably by passing carriers to it", "r²SCAN in the perfect crystal": "4 Al + 3 As at 2.44–2.98 Å, 1.0 μB"}, "−1": {"r²SCAN at the core": "changes the other dislocation's bonds, probably by passing carriers to it", "r²SCAN in the perfect crystal": "4 Al + 3 As at 2.42–2.61 Å, 0.0 μB"}, "−3": {"r²SCAN at the core": "not calculated", "r²SCAN in the perfect crystal": "leaves electrons in a band"}}, "charge_levels": {"about": "Transitions between the charges that count, in eV above the perfect crystal's valence edge, so with no shallow, hydrogen-like ones. HSE06 has only the charges that r²SCAN makes stable in or near its gap, at the core or in the crystal. The core's are given only within the window in which the clean core stays neutral, as judged by the clean array's bands and by opening a bond to trap two carriers.", "r²SCAN": {"crystal's_gap": 1.81, "in_the_perfect_crystal": {"+1/−1": 1.8}, "window": [0.69, 1.4], "at_the_core": "none found", "binding_eV_with_the_Fermi_level_at_the_window's_ends": [0.5, 0.5]}, "HSE06": {"crystal's_gap": 2.09, "in_the_perfect_crystal": "none found", "window": [0.86, 1.83], "at_the_core": "none found", "binding_eV_with_the_Fermi_level_at_the_window's_ends": [0.44, 0.44]}}, "by_place": {"about": "r²SCAN's binding at each unlike place that it relaxed, with the charge +1 there and in the perfect crystal.", "columns": ["x from the core's middle (Å)", "y", "the clean site's volume (% over the crystal's)", "nearest atoms", "binding (eV)"], "rows": [[0.0, -1.4, 3.6, "3 As + 3 Al at 2.37–2.68 Å", 0.5], [0.5, 0.0, 3.4, "3 As + 2 Al at 2.50–2.89 Å", 0.48], [-1.0, -1.2, 2.7, "3 As + 4 Al at 2.42–2.69 Å", 0.46], [1.1, 2.4, -0.4, "3 As + 5 Al at 2.41–2.86 Å", 0.41], [0.7, 1.3, 1.3, "3 As + 3 Al at 2.51–3.01 Å", 0.41], [-4.0, -1.2, 1.1, "4 As + 4 Al at 2.41–2.95 Å", 0.3], [-0.8, 1.2, 0.7, "4 Al + 2 As at 2.34–2.58 Å", 0.18]]}, "structures_in_r²SCAN": {"about": "Of the main states. Atoms are given in Å from the guest, with z along the line, and at the core y normal to {111}. The crystal's nearest neighbours are 2.46 Å apart. An interstitial's clean site is the six nearest atoms of the clean cell. A Löwdin charge depends on its basis, and suits only a comparison of the two places.", "clean_core": {"period_ang": 8.03, "in_8.03_ang_of_line": {"rings_of_3_4_5_or_7_atoms": {"5": 3}, "atoms_without_their_four_usual_neighbours": {"Al bonded to 1 Al and 3 As": 2}}, "shortest_and_longest_bonds_ang": {"Al–As": [2.41, 2.56], "Al–Al": [2.59, 2.59]}, "least_and_greatest_bond_angle_deg": [87, 128]}, "at_the_core": {"ang_from_the_core's_middle": 1.4, "side": "away from the extra half-plane (stretched)", "clean_site's_Voronoi_volume_percent_over_the_crystal's": 3.6, "electron's_potential_energy_at_the_clean_site_over_the_far_atoms'_eV": 0.24, "nearest_atoms": "3 As + 3 Al at 2.37–2.68 Å", "host_atoms_that_moved_over_0.3_bonds": 0, "Lowdin_charge_e": 0.8, "moment_added_to_the_cell_muB": 0.0, "charge_correction_eV": 0.07, "atoms": ["Cu 0.00 0.00 0.00", "As 2.16 0.97 0.16", "As -2.10 0.90 0.84", "As -0.48 -2.28 -0.74", "Al 0.06 2.11 1.33", "Al 2.02 -1.54 -0.25", "Al -1.77 -1.57 1.27", "Al -1.73 -1.47 -2.84", "As -1.86 0.97 -3.15", "Al -3.14 1.78 -1.22", "As -0.44 -2.27 3.32", "Al 3.36 1.78 -1.86", "As 3.12 -2.38 1.77", "Al 0.14 2.02 3.90", "Al 3.38 1.74 2.22"]}, "in_the_perfect_crystal": {"nearest_atoms": "4 As + 6 Al at 2.49–2.89 Å", "host_atoms_that_moved_over_0.3_bonds": 0, "Lowdin_charge_e": 0.83, "moment_added_to_the_cell_muB": 0.0, "charge_correction_eV": 0.07, "atoms": ["Cu 0.00 0.00 0.00", "As 0.00 -2.49 0.00", "As -1.18 0.83 -2.04", "As 2.35 0.83 0.00", "As -1.18 0.83 2.04", "Al 2.36 -1.66 0.00", "Al -1.18 -1.66 2.04", "Al 1.18 1.67 2.04", "Al -1.18 -1.67 -2.04", "Al 1.18 1.67 -2.04", "Al -2.36 1.67 0.00"]}}, "run_times": ["r²SCAN relaxation of the host alone in the dipole's cell, with a search for lower electronic states, in our DFT code (576 atoms): 28 s on one H100.", "a search of a defect's sites and shapes, with the learned potential PET-MAD, 2 runs (576 atoms): 269 to 308 s each on 16 vCPUs (AMD EPYC, Intel Xeon).", "r²SCAN relaxation of the defect in the dipole's cell, with a search for lower electronic states, in our DFT code, 23 runs (577 atoms): 49 to 199 s each on one H100.", "relaxations with a learned potential, and not DFT, 15 runs (577 atoms): 5 to 25 s each on one shared H100.", "r²SCAN relaxation of the host after the guest has left, in the dipole's cell, with a search for lower electronic states, in our DFT code (576 atoms): 52 s on one H100.", "HSE06 single point of the defect in the dipole's cell, with a search for lower electronic states, in our DFT code, 3 runs (577 atoms): 66 to 74 s each on one H100.", "HSE06 single point of the host alone in the dipole's cell, with a search for lower electronic states, in our DFT code (576 atoms): 48 s on one H100.", "r²SCAN relaxation of carriers that the clean core traps, in the dipole's cell, with a search for lower electronic states, in our DFT code, 2 runs (576 atoms): 27 to 141 s each on one H100.", "HSE06 single point of carriers that the clean core traps, in the dipole's cell, with a search for lower electronic states, in our DFT code (576 atoms): 49 s on one H100.", "dielectric-dependent r²SCAN hybrid single point of the defect in the dipole's cell, with a search for lower electronic states, in our DFT code (577 atoms): 78 s on one H100.", "dielectric-dependent r²SCAN hybrid single point of the host alone in the dipole's cell, with a search for lower electronic states, in our DFT code (576 atoms): 67 s on one H100.", "r²SCAN relaxation of the host alone in the perfect supercell, with a search for lower electronic states, in our DFT code (576 atoms): 24 s on one H100.", "r²SCAN relaxation of the defect in the perfect supercell, with a search for lower electronic states, in our DFT code, 15 runs (577 atoms): 38 to 73 s each on one H100.", "HSE06 single point of the defect in the perfect supercell, with a search for lower electronic states, in our DFT code, 2 runs (577 atoms): 61 to 78 s each on one H100.", "HSE06 single point of the host alone in the perfect supercell, with a search for lower electronic states, in our DFT code (576 atoms): 50 s on one H100.", "dielectric-dependent r²SCAN hybrid single point of the defect in the perfect supercell, with a search for lower electronic states, in our DFT code (577 atoms): 76 s on one H100.", "dielectric-dependent r²SCAN hybrid single point of the host alone in the perfect supercell, with a search for lower electronic states, in our DFT code (576 atoms): 72 s on one H100."]}